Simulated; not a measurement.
{"formula": "Pb2O3", "space_group": "P2_1/c", "property": "refractive index and optical absorption", "method": {"name": "r²SCAN by independent particles, moved to HSE06's gap, without excitons, local fields, phonons or spin–orbit coupling", "program": "dft", "known_error": "In our tests on 54 crystals with direct gaps over 1.2 eV, it missed the refractive index measured below the gap by 3% on average, while Abbe numbers were about a quarter too high, and absorption near the edge was often only half the measured."}, "notes": ["If p, d or f levels of Pb form a band edge, spin–orbit coupling mixes them, which can brighten a weak or forbidden transition, though not one that parity forbids, and can shrink the spread between polarisations.", "The onsets share the error of HSE06's gap. In our tests on 150 semiconductors to which it gave 1 to 4 eV, HSE06 missed the measured gap by 0.3 eV on average, and was up to about 1 eV too narrow in ionic ones.", "Coordinates of k are in the reciprocal axes of the conventional cell.", "The remaining notes are on the crystal's structure and ground state.", "The gap in r²SCAN is typically 20 to 30% too narrow, by our tests."], "caution": "The crystal's structure or ground state is in some doubt; see the notes after the results.", "values": {"refractive_index_at_long_wavelengths": 2.46, "electronic_permittivity": 6.04, "refractive_index_at_589_nm": 2.73, "refractive_index_at_589_nm_by_polarisation": {"at 30° from a": 2.69, "at 53° from c": 2.74, "along b": 2.76}, "birefringence_at_long_wavelengths": 0.056, "birefringence_at_589_nm": 0.07, "abbe_number": null, "onset_of_direct_absorption_at_1_per_μm_eV": 2.22, "onset_above_band_gap_eV": 0.22, "onset_of_direct_absorption_at_10_per_μm_eV": 2.91, "direct_absorption_at_589_nm_per_μm": 0, "efficiency_of_an_ideal_solar_cell_0.5_μm_thick_by_direct_absorption_percent": 16.0}, "structure": {"cell": {"a": 7.603, "b": 5.672, "c": 7.878, "beta": 113.01}, "sites": [["Pb", "4e", 0.0872, 0.2457, 0.1165], ["Pb", "4e", 0.3876, 0.7421, 0.8498], ["O", "4e", 0.063, 0.0695, 0.3584], ["O", "4e", 0.1906, 0.5899, 0.5511], ["O", "4e", 0.3677, 0.1271, 0.762]], "relaxed_in": "r²SCAN", "starting_structure": "a calculated one from the Materials Project"}, "ground_state": {"method": "r²SCAN", "program": "dft", "energy_above_hull_meV_per_atom": 9, "magnetic_order": "none"}, "notes_on_the_results": {"notes": ["Every transition is moved up by 0.64 eV, which makes the least direct gap 2.17 eV, as in HSE06. The band gap in HSE06 is 2.00 eV, and without phonons nothing is absorbed between the two.", "The transition across r²SCAN's least direct gap, at the zone-boundary point k = (0.5, 0, 0), is forbidden or nearly so: its Kane energy 2|p|²/m is under 0.01 eV. The first transition at that point whose mean Kane energy is 1 eV or more lies 0.77 eV higher.", "Some polarisation reaches 1 per μm at 2.20 eV, and at 2.41 eV all of them do, a spread of 0.21 eV.", "Up to 9 eV, the mean ε₂, smoothed, has peaks of 4.4 at 3.4 eV and 6.9 at 6.7 eV.", "The mean index rises by 0.1915 from 656 to 486 nm, for an Abbe number of 9.0, which doesn't count, since the crystal absorbs at or near those wavelengths.", "Sunlight (AM1.5G) offers 14.7 mA/cm² above the band gap of 2.00 eV, of which a film 500 nm thick on a mirror, with no reflection at its front, absorbs 10.3. With only the radiative loss of a perfect absorber with that gap, a film's efficiency would be 16.0%.", "The remaining notes are on the crystal's structure and ground state.", "Learned potentials relaxed some other structures of this formula and put them higher, and DFT didn't calculate them, so one may still be lower."]}, "run_times": {"this_property": ["HSE06 single point with band energies (20 atoms, 75 k-points, bands at 2 k-points): 6.8 min on 16 vCPUs (AMD EPYC).", "r²SCAN single point with independent-particle optics, 2 runs (20 atoms, 60 k-points): 42 s (1 k-point for the optics, 30 empty bands) and 16 min (65 empty bands) on 4 vCPUs (Intel Xeon).", "Together these used 2.9 vCPU-hours."]}}